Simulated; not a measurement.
{"formula": "Y4PSe2", "space_group": "R-3m", "property": "magnetic ground state among collinear orders", "method": {"name": "r²SCAN+rVV10", "program": "dft", "known_error": "On metals with no moment on V to Ni or in an f shell in our tests, it told rightly whether a magnet has a net moment or is an antiferromagnet in 4 of 7, gave moments to 7 of 18 that have no magnetic order, and made weak magnets' moments several times too large. Its competing phases and elements may have used any of our builds. Put on one zero, their energies agreed within 0.13 meV per atom in nine of ten, but about one magnetic run in fifty ended in another state."}, "notes": ["The moments are spins alone, and a site's is that within a sphere whose radius is about 0.4 of its atom's shortest bond.", "A label such as Y1 counts that element's sites, in the structure's order.", "r²SCAN+rVV10 can give a metal moments that are too large, or that the real one lacks, and can choose the wrong order."], "caution": "Some of these results are doubtful; see the notes after them.", "values": {"magnetic_order": "antiferromagnetic", "kind_of_order_is_decided_in_this_method": false, "net_moment_μB_per_formula_unit": 0.0, "site_moments_μB": {"Y1": [0.23, -0.23]}, "list_of_orders": [{"order": "the ground state's order (spins opposed in none of the Y1–Y1 pairs at 5.35 Å and all at 10.32 Å)", "energy_meV_per_magnetic_atom": -5.1}, {"order": "parallel spins", "energy_meV_per_magnetic_atom": 0}, {"order": "spins opposed in 1/3 of the Y1–Y1 pairs at 5.35 Å and all at 10.32 Å (0.2 μB on only half of the Y)", "energy_meV_per_magnetic_atom": 11.9}, {"order": "no moments", "energy_meV_per_magnetic_atom": 51}]}, "structure": {"cell": {"a": 3.947, "c": 39.36}, "sites": [["Y", "6c", 0, 0, 0.1311], ["Y", "6c", 0, 0, 0.2939], ["P", "3a", 0, 0, 0], ["Se", "6c", 0, 0, 0.4191]], "relaxed_in": "r²SCAN+rVV10", "starting_structure": "a calculated one from the Alexandria database"}, "ground_state": {"method": "r²SCAN+rVV10", "program": "dft", "energy_above_hull_meV_per_atom": 19}, "notes_on_the_results": {"notes": ["By their coarse meshes of k-points, the list's energies can be several meV off.", "The magnetic order is undecided, since the lowest states are too close to rank with confidence. One of them has a net moment of 1.4 μB per formula unit, and the values are for another. Spins are parallel out to 9.54 Å, and opposed in 1/7 of the Y1–Y1 pairs at 10.32 Å and in none at 10.44 Å. The spins form (001) layers 2.8 to 10.3 Å apart, two up and two down.", "This is the lowest state found from ten collinear starts. The list's distances and energies, per magnetic atom, are from rougher runs with fewer k-points, on the structure relaxed from parallel spins. With the full k-points, and relaxed only where that promised a gain, this state lies 2.1 meV per magnetic atom below parallel spins. Relaxing this order promised next to no gain, so its structure is the one to which the parallel start relaxed. The atoms that count as magnetic here are half of the Y."]}}